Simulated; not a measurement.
{"film": "amorphous In–Ga–Zn oxide (In:Ga:Zn = 1:3:2)", "defect": "one added F", "series": "Added F atoms in amorphous In–Ga–Zn oxide (In:Ga:Zn = 1:3:2), from site to site", "method": "Plane-wave PAW DFT in our DFT code, at the one k-point (¼, ¼, ¼) and at the film's own fixed lattice. r²SCAN found the structures, with the middle of a smooth cutoff at 330 eV in the searches and then at 540 eV. HSE06, DD-PBE0 and HISS are single points at those structures, at 510 eV. DD-PBE0 has 1/ε∞ = 0.294 of exact exchange, by the film's calculated ε∞, and HISS is a double range-separated hybrid. An even number of electrons was relaxed without spin, and then tested for a lower magnetic state in r²SCAN, but not in the hybrids. \"HSE06, relaxed\" is no single point, but has each structure converged again in HSE06. At each charge DFT relaxed starting structures about the site. Where a first round of those gave a form of the wanted sort, with an even number of electrons, a learned potential proposed more. The lowest form of that sort was taken, which needn't be the lowest in the cell. Where hops were searched, it then settled, step by step, into any lower minimum that it reaches with its charge kept, either over less than 0.2 eV or, if that minimum is no hop away, by a way no higher than its lowest hop. The film wasn't annealed about it. Only the ion F⁻ was searched, between the film's atoms or in the place of an O that it pushes out. The first starts lay within about 3.5 Å of the chosen O, and were followed wherever they relaxed to. A formation energy has the Fermi level at the same method's conduction edge, counts F from ½F₂ at rest, and has Kumagai and Oba's correction for a charge's images. The edges are from a 2×2×2 mesh through Γ. Electrons that spread over more than a quarter of the atoms are the band's, and give no value. Atoms' charges and spins, lengths and harmonic wavenumbers are r²SCAN's, the last with all but the defect's own atoms held. A free energy adds the ideal gases, those atoms' modes and an O₂'s spin states, less the chosen O's three modes for each O of the film that those atoms include or replace, and no other change in the film's vibrations or edges. To see whether the glass itself had relaxed, each of r²SCAN's forms was undone and relaxed, which can miss a gain. A form one hop away wasn't, and may include one. It's the end of a hop that was recorded, and others may end lower. In, Ga and Zn count as bonded to O, F or N within 2.65, 2.35 and 2.5 Å, and to Cl within 0.35 more. Two anions are bonded within 2.1 Å, or 2.3 with Cl. A metal's count of O leaves out an added O₂. Its bond to O is broken or made if it passes that length by 0.15 Å on both sides. Coordinates are in Å from the middle of the defect's anions, or from the O that has most of a lone hole, as are a form's distances to the chosen site and to other forms. The film's change leaves out any atom that is added or taken out, with its bonds.", "film's_making": "The film is modelled by 8 cubic, periodic and stoichiometric cells of 168 atoms, with no surface and no hydrogen of their own. A learned potential cooled each from a melt, at 10 K/ps from 1,900 to 700 K, at no pressure. r²SCAN relaxed the cells to zero pressure, though a cube keeps a shear stress of about 1 GPa, and aged them: it put a vacancy (neutral, and +2) or a proton at each O, or a hydride beside each metal atom, relaxed, undid that and relaxed again, and kept any form that was over 0.04 eV lower with no O–O or metal–metal bond. A wider search can still find lower ones. A sputtered or ALD film isn't made so, and its structure may differ.", "known_errors": "At 30 sites of ten such defects in three compositions, r²SCAN's search was repeated with up to twice the starts and other random shakes. Of their 55 forms, 51 kept their energy within 0.05 eV. The other four differed by 0.3 to 0.5 eV (20 to 35% of r²SCAN's mean gap), two each way, so a search can miss a lower form. In cells four times as large, relaxed again in r²SCAN at the lower cutoff and with no new search, 55 formation energies moved by 0.13 eV, and 39 levels by 0.12 (root mean squares; both about 9% of that gap). Those of charged added O, of two holes and of two trapped electrons moved by up to 0.5. At the same structures, 16 r²SCAN levels differed in VASP by 0.04 eV, and 47 formation energies by 0.08 (root mean squares; 3 and 6% of that gap).", "lab_check": "No energy or level of this defect in an amorphous film was compared with a measurement, so those and their trends with composition are unchecked. In crystals, the enthalpies of making ZnF₂ and GaF₃ from their metals' oxides and F₂, with O₂ given off, were compared with measured ones, at 298 K and with r²SCAN's harmonic modes. HSE06's were 2.5% off (0.05 eV for each F; a root mean square), within our bar of 0.2 eV, r²SCAN's and DD-PBE0's 3%, and HISS's 6%. HSE06's gap of amorphous InGaZnO₄ is 21% under measured ones, and DD-PBE0's and HISS's are 8 to 9% over.", "cell": {"atoms": "In12 Ga36 Zn24 O96", "side_Å": 12.92, "film's_density_g/cm³": 5.48}, "site": "cell 4, site 157, an O that was chosen at random, apart from its cell's others", "cell's_gap_eV": {"r²SCAN": 1.77, "HSE06": 2.94, "DD-PBE0": 4.08, "HISS": 3.84, "HSE06, relaxed": 2.99}, "calculated_static_permittivity_in_the_correction": 11.3, "charges": [{"charge": "−1", "starting_structures": "45", "it_is": "a fluoride ion", "its_anions": [{"atom": "F", "its_metals_(and_how_many_O_each_has)": "Zn at 2.03 Å (4 O), Ga at 2.03 Å (4 O)", "Bader_charge_e": -0.81}], "from_the_chosen_site_Å": 4.07, "film's_change": {"furthest_move": "O by 0.26 Å"}, "atoms_within_3.5_Å_xyz": "F 0.00 0.00 0.00; Zn -1.57 -0.45 1.20; Ga -0.67 1.90 -0.23; O -1.74 1.44 1.23; O 1.18 2.27 -0.43; O -1.54 1.23 -1.76; Ga -0.66 -0.10 -2.76; Ga 2.18 1.08 -1.54; O -0.98 -1.79 -2.05; O 2.89 -0.10 -0.32; O -1.09 -2.42 1.28; O 1.53 -0.61 2.58; O 1.09 0.44 -2.87; Ga 2.86 0.02 1.50; In 0.81 -2.59 1.96; O -3.12 -1.28 0.29", "its_own_atoms'_wavenumbers_cm⁻¹": [346, 309, 203], "formation_energy_eV": {"r²SCAN": -3.42, "HSE06": -3.43, "DD-PBE0": -3.95, "HISS": -4.0, "HSE06, relaxed": -3.46}, "of_which_the_images'_correction_in_r²SCAN_eV": 0.13, "to_add_for_a_free_energy_eV": {"against": "1 bar of F₂", "100 °C": 0.33, "250 °C": 0.45}}], "repeats": [{"method": "r²SCAN in VASP 6.6.1, with its usual PAW potentials (In_d, Ga_d, Zn, O and F), at 600 eV and at the same k-point and structures. Where a filled level lies within 0.5 eV of the conduction edge, the lower of a singlet and a triplet is taken. A charged cell's PBEsol start warns of BRMIX, as it begins from neutral atoms. The gases, the alignment, the gap and the edge are VASP's own, the last two from a run at Γ alone.", "cell's_gap_eV": 1.73, "formation_energy_by_charge_eV": {"−1": -3.44}}], "note_on_the_runs": "A run of rough relaxations has up to four, with the time of all and the steps of the longest.", "run_times": ["rough r²SCAN relaxations of a search, in our DFT code, 13 runs (168 to 169 atoms): 112 to 2,054 s each on 4 vCPUs (AMD EPYC, Intel Xeon).", "relaxations with a learned potential, and not DFT (169 atoms): 7 s on one shared H100.", "r²SCAN relaxation and single point, in our DFT code (169 atoms): 541 s on 8 vCPUs (Intel Xeon).", "single points in HSE06, DD-PBE0, HISS, with the search for lower states, in our DFT code (169 atoms): 56 s on one H100.", "HSE06 relaxation and single point, in our DFT code (169 atoms): 23 s on one H100.", "r²SCAN force constants by finite differences, in our DFT code, 2 runs (168 to 169 atoms): 271 to 447 s each on 8 vCPUs (AMD EPYC, Intel Xeon).", "the molecule F₂ in each method, with its modes, in our DFT code (2 atoms): 341 s on 8 vCPUs (Intel Xeon).", "rough r²SCAN relaxations of a search, in our DFT code (168 atoms): 7 s on one H200.", "r²SCAN relaxation and single point, in our DFT code (168 atoms): 17 s on one H200.", "single points in HSE06, DD-PBE0, HISS, with the search for lower states, in our DFT code (168 atoms): 49 s on one H200.", "HSE06 relaxation and single point, in our DFT code (168 atoms): 21 s on one H200.", "single points in r²SCAN, HSE06, DD-PBE0, HISS, with the search for lower states, in our DFT code (168 atoms): 129 s on one H200.", "single points in HSE06, with the search for lower states, in our DFT code (168 atoms): 38 s on one H200."]}